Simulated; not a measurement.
{"formula": "Y6Mg5Al", "space_group": "Cmmm", "property": "optical response and colour of a metal", "method": {"name": "r²SCAN", "program": "dft", "known_error": "In our tests on 21 metals, its reflectance near 633 nm missed the measured one by 4 percentage points in the median, but by 19 to 28 in copper, TiN and AuAl₂, and in an earlier test by 38 in VN."}, "notes": ["The spectrum is that of independent particles, without local fields or spin–orbit coupling. The free electrons' damping isn't calculated, but taken as 0.1 eV. The transitions between bands are smeared by 0.1 eV, and their lifetimes, which would smooth peaks and dips, are left out.", "A reflectance is a flat surface's at normal incidence, and the colour is that of its mirror reflection in daylight. They and ε are means over polarisations. The film is free-standing and has that mean ε, and the sunlight is AM1.5G. The sphere is far smaller than the wavelength, and a value for a range is a mean over photon energy.", "The lowest plasmon is taken as the first energy at which ε₁ rises through zero with an ε₂ under 2, or under 5 if that zero is sharp. The strongest peak of energy loss can lie far higher. Over 8 eV ε₁ often grazes zero, so the plasmon can be many eV wide, and another zero could have counted. Its energy hasn't been tested against measurement."], "values": {"unscreened_plasma_energy_of_free_electrons_eV": 2.91, "least_unscreened_plasma_energy_over_polarisations_eV": 2.64, "polarisation_of_plasmon_and_onset": "along a", "lowest_plasmon_eV": 11.81, "interband_onset_eV": null, "reflectance_percent": {"450 nm": 54, "550 nm": 55, "633 nm": 55, "650 nm": 55}, "permittivity_at_633_nm": {"ε1": -1.8, "ε2": 19}, "interband_ε2": {"0.5 eV": 34, "0.75 eV": 20, "1 eV": 17, "1.25 eV": 19, "1.5 eV": 23, "2 eV": 19, "3 eV": 11, "5 eV": 5.4}, "plasmonic_quality_−ε1/ε2_at_633_nm": 0.09, "colour_CIELAB": {"L*": 78, "a*": 1, "b*": 0, "C*": 1}, "sunlight_absorbed_by_an_opaque_piece_percent": 45, "daylight_through_a_10_nm_film_percent": 26, "width_of_hyperbolic_range_eV": 0.0, "absorption_of_a_small_sphere_in_water_um2_per_um3": {"400 to 700 nm": 18, "700 to 1350 nm": 6.1}, "mean_interband_ε2_from_800_to_2500_nm": 21}, "structure": {"cell": {"a": 5.335, "b": 16.029, "c": 7.539}, "sites": [["Y", "4k", 0, 0, 0.2594], ["Y", "8n", 0, 0.3379, 0.2559], ["Mg", "2b", 0.5, 0, 0], ["Mg", "4i", 0, 0.1682, 0], ["Mg", "4j", 0, 0.1714, 0.5], ["Al", "2c", 0.5, 0, 0.5]], "relaxed_in": "r²SCAN", "starting_structure": "a calculated one from the Alexandria database"}, "ground_state": {"method": "r²SCAN", "program": "dft", "energy_above_hull_meV_per_atom": 2, "magnetic_order": "none"}, "notes_on_the_results": {"notes": ["The free electrons' plasma energy is 2.91 eV (3.2 along a, 2.6 along b and 2.8 along c). The plasmon is given for light polarised along a, where the crystal conducts best. That polarisation's ε₁ first rises through zero at 0.96 eV, but with an ε₂ of 17 that is too damped to count as a plasmon. The lowest zero that is sharp, or has little loss, is the plasmon at 11.81 eV.", "Up to 8 eV, the mean ε₂ of the transitions between bands has local peaks of 23 at 1.6 eV and 5.9 at 5.2 eV. For light polarised along a, the ε₂ of the transitions between bands is already over 1 at 0.3 eV, the lowest energy that is looked at, so no onset is given. A clear window, in which it stays under 1 just above the plasmon, is looked for only where the plasmon lies under 5 eV.", "At 633 nm, depending on the polarisation, it reflects 55% along a, 57% along b and 54% along c, a contrast of 3 points.", "Between 0.5 and 5 eV, a small sphere of it in water absorbs with its most prominent peak at 4.31 eV, where its cross-section for each volume is 118 μm² per μm³ and ε is −2.6 + 3.4i for the polarisation that absorbs most. The sphere's plasmon needs ε₁ near −3.5 and a small ε₂.", "From 4.61 eV to 5.08 eV, ε₁ is negative for one polarisation and positive for another, and that is the widest of several such stretches. But to count as hyperbolic it has to be larger in size than ε₂ in both, and no such range is 0.05 eV wide. Within that stretch it comes nearest at 4.86 eV, where ε is 0.37 + 4.9i along a, 0.07 + 5.4i along b and −0.36 + 4.5i along c."]}, "run_times": {"this_property": ["r²SCAN single point with independent-particle optics (12 atoms, 192 k-points, 96-point k-mesh for the optics, 181 bands, k·p interpolation between the k-points): 3.0 min on 4 vCPUs (AMD EPYC)."]}}